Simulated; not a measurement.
{"formula": "Sr2PtO3", "space_group": "Immm", "property": "relaxed structure and formation energy", "method": {"name": "r²SCAN", "program": "dft", "known_error": "On oxides and halides in our tests, it missed measured formation enthalpies by 0.07 eV per atom and volumes by 1% on average. Its competing phases and elements may have used any of our builds. Put on one zero, their energies agreed within 0.13 meV per atom in nine of ten, but about one magnetic run in fifty ended in another state."}, "notes": ["A learned potential took the relaxation's first steps, and DFT finished it. No distortion of lower symmetry was looked for, except any that an order of spins or orbitals brings, so the crystal may be unstable against one.", "The values with spin–orbit coupling rest on a further run, with no atom moved. All the others leave it out.", "The hull is built from a list of measured and predicted phases of these elements, in the same method. Most of those were relaxed by a learned potential and then loosely by DFT, which in a few left the potential's cell as it was.", "In our tests the cohesive energies of 22 transition metals missed by 0.4 eV per atom on average, and a compound carries its elements' errors in proportion.", "A label such as O1 counts that element's sites, in the structure's order.", "The formation energy is relative to fcc Sr (ferromagnetic in r²SCAN, unlike the real metal; the moments lower that metal by about 8 meV per Sr atom), fcc Pt and O₂ molecules.", "Our list of phases has no other structure of this formula, so none was compared."], "caution": "Some of these results are doubtful; see the notes after them.", "structure": {"cell": {"a": 3.579, "b": 4.001, "c": 12.78}, "sites": [["Sr", "4i", 0, 0, 0.3532], ["Pt", "2a", 0, 0, 0], ["O", "2d", 0.5, 0, 0.5], ["O", "4i", 0, 0, 0.1611]], "relaxed_in": "r²SCAN", "before_relaxation": {"source": "a calculated one from the Alexandria database", "space_group": "Immm", "cell": {"a": 3.624, "b": 4.044, "c": 12.886}, "sites": [["Sr", "4i", 0, 0, 0.3531], ["Pt", "2a", 0, 0, 0], ["O", "2d", 0.5, 0, 0.5], ["O", "4i", 0, 0, 0.1615]]}}, "values": {"formation_energy_eV_per_atom": -2.26, "energy_above_hull_meV_per_atom": 22, "cohesive_energy_eV_per_atom": 5.23, "band_gap_eV": 0.72, "gap_is_direct": false, "least_direct_gap_eV": 1.24, "density_g_per_cm3": 7.59, "volume_Å3_per_atom": 15.25, "magnetic_order": "none", "formation_energy_with_spin_orbit_eV_per_atom": -2.258, "band_gap_with_spin_orbit_eV": 0.65, "least_direct_gap_with_spin_orbit_eV": 1.27, "dimensions_of_bonding": 3, "is_polar": false, "nearest_neighbours_Å": {"Pt–O": 2.0, "Sr–O": 2.45}, "neighbours": {"Sr": "7 O (1 at 2.45, 2 at 2.59 and 4 at 2.69 Å)", "Pt": "4 O (2 at 2.00 and 2 at 2.06 Å) [PtO₄ square]", "O1": "2 Pt at 2.00 Å (180° apart) and 4 Sr at 2.59 Å", "O2": "1 Pt at 2.06 Å and 5 Sr (1 at 2.45 and 4 at 2.69 Å)"}, "shortest_distances_of_other_pairs_Å": {"Sr–Pt": 3.27, "Sr–Sr": 3.58, "Pt–Pt": 3.58}, "lowest_mixture_of_other_formulas": [{"formula": "Sr4PtO6", "space_group": "R-3c", "share_of_atoms": 0.917, "formation_energy_eV_per_atom": -2.488, "structure_is_from": "the Materials Project"}, {"formula": "Pt", "share_of_atoms": 0.083}], "energy_above_that_mixture_meV_per_atom": 22}, "notes_on_the_results": {"notes": ["Through its 7 O, Sr shares faces with 2 Sr, edges with 7 Sr and 4 Pt, and corners with 6 Sr and 1 Pt. Through its 4 O, Pt shares edges with 8 Sr, and corners with 2 Sr and 2 Pt (Pt–O–Pt 180°).", "The relaxed crystal is itself among the listed phases, one built by analogy with a form of Sr₂PdO₃.", "No moments survive from a start with parallel spins.", "The band gap is indirect, from the zone-boundary point k = (0.5, 0.5, 0) to Γ. The least direct gap lies at the zone-boundary point k = (0, 0, 1). Here k is in the reciprocal axes of the conventional cell.", "In our tests on compounds of Rh, Ir, Pd, Pt or Au with oxygen or a halogen, so narrow a gap in r²SCAN was typically 45 to 65% narrower than HSE06's, which may itself be too wide."]}, "run_times": {"relaxation_and_ground_state": ["The learned potential PET-MAD, first guess at the structure, which DFT may not use (6 atoms): 9 s on 4 vCPUs (AMD EPYC).", "r²SCAN single point, 4 runs (6 atoms): from 6 s (144 k-points) to 10 s (144 k-points, spin-polarised) on 4 vCPUs (AMD EPYC), summing to 32 s.", "r²SCAN relaxation (6 atoms, 240 k-points, 6 steps): 12 s on 4 vCPUs (AMD EPYC).", "r²SCAN single point with band energies, 2 runs (6 atoms, 243 k-points): 6 s (bands at 216 k-points) and 6 s (bands at 13 k-points) on 4 vCPUs (AMD EPYC).", "r²SCAN+SOC single point with band energies (6 atoms, 144 k-points, bands at 9 k-points): 13 s on 4 vCPUs (AMD EPYC).", "Together these used 5.2 vCPU-minutes."]}}